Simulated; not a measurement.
{"formula": "MnAu14Ge", "space_group": "Amm2", "property": "magnetic ground state among collinear orders", "method": {"name": "r²SCAN", "program": "dft", "known_error": "On metals of V to Ni other than oxides and halides in our tests, it told rightly whether a magnet has a net moment or is an antiferromagnet in 82 of 96, made strong magnets' net moments 14% too large on average, and gave moments to 13 of 22 that have no magnetic order. Its competing phases and elements may have used any of our builds. Put on one zero, their energies agreed within 0.13 meV per atom in nine of ten, but about one magnetic run in fifty ended in another state."}, "notes": ["The moments are spins alone, and a site's is that within a sphere whose radius is about 0.4 of its atom's shortest bond.", "The values with spin–orbit coupling rest on a further run, with no atom moved and the spins started along c. All the others leave it out.", "Plain r²SCAN's moments in the antiferromagnetic metals that we tested were about right where the measured ones are large, but 1 to 2 μB too high where those are about 2 μB or less. Plain r²SCAN also gives moments, small or large, to many metals that have no magnetic order."], "caution": "Some of these results are doubtful; see the notes after them.", "structure": {"cell": {"a": 9.517, "b": 5.84, "c": 10.042}, "sites": [["Mn", "2a", 0, 0, 0], ["Au", "2b", 0.5, 0, 0.1575], ["Au", "2b", 0.5, 0, 0.659], ["Au", "4c", 0.2453, 0, 0.8299], ["Au", "4c", 0.253, 0, 0.3273], ["Au", "4d", 0, 0.2468, 0.2532], ["Au", "4e", 0.5, 0.2489, 0.9098], ["Au", "8f", 0.2427, 0.2488, 0.0767], ["Ge", "2a", 0, 0, 0.5041]], "relaxed_in": "r²SCAN", "starting_structure": "a calculated one from the Alexandria database"}, "values": {"magnetic_order": "antiferromagnetic", "kind_of_order_is_decided_in_this_method": true, "net_moment_μB_per_formula_unit": 0.0, "site_moments_μB": {"Mn": [4.3, -4.3], "Ge": [0.05, -0.05]}, "with_spin_orbit": {"sizes_of_spin_moments_μB": {"Mn": 4.27}}, "without_it_on_the_same_k_points": {"sizes_of_spin_moments_μB": {"Mn": 4.28}}, "list_of_orders": [{"order": "the ground state's order (spins opposed in all of the Mn–Mn pairs at 5.78 Å and none at 9.55 Å)", "energy_meV_per_magnetic_atom": -62}, {"order": "spins opposed in all of the Mn–Mn pairs at 5.78 Å and all at 9.55 Å", "energy_meV_per_magnetic_atom": -57}, {"order": "spins opposed in half of the Mn–Mn pairs at 5.78 Å and none at 9.55 Å", "energy_meV_per_magnetic_atom": -19.9}, {"order": "spins opposed in half of the Mn–Mn pairs at 5.78 Å and all at 9.55 Å", "energy_meV_per_magnetic_atom": -12.9}, {"order": "parallel spins", "energy_meV_per_magnetic_atom": 0}]}, "ground_state": {"method": "r²SCAN", "program": "dft", "energy_above_hull_meV_per_atom": 54}, "notes_on_the_results": {"notes": ["By their coarse meshes of k-points, the list's energies can be several meV off.", "Spins are opposed in all of the Mn–Mn pairs at 5.81 Å and in none at 5.84 Å. The spins form alternating (001) layers, 5.0 Å apart.", "This is the lowest state found from six collinear starts. The list's distances and energies, per Mn, are from rougher runs with fewer k-points, on the structure relaxed from parallel spins. With the two compared states relaxed and with the full k-points, this state lies 57 meV per Mn below parallel spins. The list leaves out further states, from −8.3 up."]}}